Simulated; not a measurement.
{"property": "capture of carriers at a defect's level", "host": "monoclinic HfO₂", "formula": "HfO2", "space_group": "P2_1/c", "defect": "F on a site of O next to Si on a site of Hf", "symbol": "F_O–Si_Hf", "level": "(0/-1)", "lies_on": "site 1 of O's 2 kinds (4 Hf at a mean 2.20 Å in the crystal)", "series": ["Capture at the levels of F_O–Si_Hf in monoclinic HfO₂", "Capture at the (0/-1) level of F_O in monoclinic HfO₂, alone and with a neighbouring defect", "Capture at the (0/-1) level of Si_Hf in monoclinic HfO₂, alone and with a neighbouring defect"], "method": "Every value is calculated by DFT, and not measured, in our plane-wave PAW DFT code. Each is under its method's name: the screened hybrid HSE06; DD-r²SCAN, which is r²SCAN with a share of 1/ε∞ = 0.22 of unscreened exact exchange; the middle-range hybrid HISS; or plain r²SCAN, whose gap is too narrow. The cell has 144 sites, on r²SCAN's lattice, with one mean-value k-point and smooth cutoffs centred on 510 eV (HSE06 and HISS) and 570 eV (DD-r²SCAN and r²SCAN). Each charge's start came from a search of many sites, shapes and spins in r²SCAN and HSE06, on an earlier build. HSE06 relaxed those starts. To find two states that a downhill path joins, one charge's structure is then given the other charge and relaxed. Each method relaxed both states at those spins, and followed each along the line through the minima, with closed shells kept unpolarised. Lower electronic states were searched for at both minima's structures, and not at the other points. The points take a looser SCF tolerance than the default, which moved a test's energy by under 0.2 meV. Where the carrier leaves its orbital on the defect, the difference of the two curves is extended as a straight line. Levels have Kumagai and Oba's correction (Phys. Rev. B 89, 195205), and count from that method's own band edges. The ions beyond the cell are added, as a second vibration that a point charge displaces, to the relaxation energies, Huang–Rhys factors, light, barriers and cross-sections. Cross-sections follow Alkauskas, Yan and Van de Walle (Phys. Rev. B 90, 075202), on each method's anharmonic curves. All take HSE06's electron–phonon coupling with the bands within 26 meV of the edge, uncorrected for the cell's charge, and a point charge's Sommerfeld factor at HSE06's harmonic mean mass. That analysis is by our own code. There is no spin–orbit coupling, dispersion term, vibrational entropy or narrowing of the gap by vibrations.", "lab_check": {"result": "This kind missed most of the marks that were set before it was compared with measurements. Only its levels passed. The figures are HSE06's, mostly for Si, Ge and GaN, and no gate oxide or silicon nitride was checked.", "levels": "Passed in HSE06 and DD-r²SCAN, and missed in the other two. 55 of 57 were found, and missed by 0.13 eV on average (10% of the gap), and by up to 0.67. DD-r²SCAN's missed by 0.13, HISS's by 0.18 and r²SCAN's by 0.28. Differences within a host missed by 0.14 eV, which is 90% of their mean size, though those over 0.2 eV had the right sign in 93% of pairs. The only three in oxides (Ga₂O₃ and ZnO) were all about 0.4 eV too shallow (34 to 71% of their depth). HSE06's gaps of GaN and AlN are 8% too narrow, and the other hybrids' 5 to 16% too wide. Oxides' gaps may be further off.", "relaxation_energies": "Missed. 20 were too large by 0.17 eV on average (53% of the measured mean), as an offset and not a factor, and the other hybrids' were larger still. In GaN about 0.07 eV of that comes from how the measured ones are defined. Changes within a host were good to 28%, and those over 0.1 eV had the right sign in 96% of pairs. Ten phonon energies were 37% too low, largely as they leave out the ions beyond the cell.", "light": "Missed. All 16 energies were too low, by 0.45 eV on average (17%; DD-r²SCAN's missed by 12% and HISS's by 11%) and by up to 1.3 in ZnO, though changes over 0.2 eV within a host all had the right sign. Ten widths in GaN were within 11% on average, but their order was unreliable.", "cross_sections": "Missed badly. 30 of 44 got a value. The 16 that release under three times their relaxation energy were off by a median factor of 10, and by up to 10⁵. The other 14 were off by a median factor of about 6,000, and by up to 10¹⁰ or more, nearly all too low, as were all 7 at attractive centres.", "barriers": "Missed. The cross-sections' own had a value for only 11, which missed by 0.02 eV on average, or as much as their size. Of the 16 classical barriers on the curves, 8 were under 0.1 eV, and the rest were 0.12 to 2.3 eV. So a high barrier or a small cross-section here doesn't show that the real capture is slow."}, "known_error": "A random sample, of 69 levels of 25 defects, was repeated in HSE06 in a cell about twice as large, at one k-point. In gaps over 2 eV the levels moved by 0.3% of the gap on average, the relaxation energies by 1.5% of their mean and the barriers by 5% of theirs. In narrower gaps those were 1.3%, 7% and 27%, the last mostly in a few cases. Cross-sections typically moved under twofold, but at worst by over 10⁵ (in Ge). By the later, fuller set of those repeats, about one in nine distances between the minima, and one in seven Huang–Rhys factors, moved by 10% or more. Searching 26 crossings in all coordinates changed their barriers by about 20% of their mean, and lowered 5 by over 0.1 eV. In a small cell, VASP's HSE06 repeated 172 sums of the two relaxation energies to 0.3% of their mean in the wider gaps, and to 0.5% in the narrower. In one more it ended in another electronic state, and was 55% higher. A barrier that rests on an extended curve is rough. Searching 61 defects again, with three times the random moves, found a lower state at 7 of their 183 stable charges (4%).", "definitions": "Q is the mass-weighted distance along the straight line from the higher charge's minimum (x = 0) to the lower's (x = 1). A charge's relaxation energy is its energy at the other's structure above its own minimum. Its phonon energy is from the cell's curvature along Q about that minimum, and its Huang–Rhys factor counts the phonons in its relaxation. A barrier on the curves is the least classical energy at which the two states meet, with the carrier at its band's edge. Tunnelling or a crossing off the line can make a real activation energy far lower, and a repulsive centre's field adds to it. Marcus's is (released − λ)²/4λ, for the mean relaxation energy λ, where the two are within twofold. A capture is inverted if it releases more than the final charge's relaxation energy. Light's energies are vertical ones, between the level and that band's edge. They're given where they lie in the gap and both charges keep the carrier on the defect, and don't show that it glows. A width is at half height, for a Gaussian. It takes one vibration along the line for all those in the cell, and so is narrower than they would give wherever soft and stiff ones both take part. A cross-section is for direct capture by many phonons alone, into one final structure, and is the coefficient over √(3kT/m), with the density-of-states mass. It leaves out capture through excited or hydrogen-like states, other vibrations, Auger capture and light, so a real one can be far larger. The carrier is taken to be in its band, though many oxides trap holes by themselves. A host's atom between the sites, with an empty site beside it, has sometimes just swung aside by about 1 Å, with its bonds whole. A small v is a vacancy.", "notes_with_values_in_HSE06_unless_they_name_another_method": ["In this host HSE06 traps a hole with no defect, about 0.11 eV from its band's edge. So a defect binds one only by as much as its level is deeper than that."], "band_gap_eV": {"HSE06": 5.72, "DD-r²SCAN": 6.58, "HISS": 6.58, "r²SCAN": 4.59}, "level_above_valence_band_eV": {"HSE06": 4.76, "DD-r²SCAN": 5.42, "HISS": 5.55, "r²SCAN": 4.09}, "distance_between_the_minima_u½Å": {"HSE06": 2.01, "DD-r²SCAN": 2.03, "HISS": 2.03, "r²SCAN": 1.94}, "longest_move_of_an_atom_Å": {"HSE06": 0.15, "DD-r²SCAN": 0.15, "HISS": 0.16, "r²SCAN": 0.14}, "part_of_each_relaxation_energy_from_ions_beyond_the_cell_eV": 0.28, "states": [{"charge": 0, "net_spin_μB": 1, "structure_in_HSE06": "One Si lies 0.65 Å from a 7-fold site of Hf, with 3 O at 1.66 to 1.68 Å. One F lies on a 4-fold site of O, with 3 Hf at 2.20 to 2.32 Å, 5 O at 2.46 to 2.77 Å and 1 Si at 2.71 Å. Those two atoms are 2.71 Å apart.", "relaxation_energy_eV": {"HSE06": 1.31, "DD-r²SCAN": 1.36, "HISS": 1.43, "r²SCAN": 1.2}, "phonon_energy_meV": {"HSE06": 47, "DD-r²SCAN": 48, "HISS": 49, "r²SCAN": 46}, "Huang_Rhys_factor": {"HSE06": 25.0, "DD-r²SCAN": 26.0, "HISS": 27.0, "r²SCAN": 23.0}}, {"charge": -1, "net_spin_μB": 0, "structure_in_HSE06": "One Si lies 0.51 Å from a 7-fold site of Hf, with 3 O at 1.75 to 1.80 Å. One F lies on a 4-fold site of O, with 3 Hf at 2.17 to 2.28 Å, 3 O at 2.40 to 2.56 Å and 1 Si at 2.69 Å. Those two atoms are 2.69 Å apart.", "relaxation_energy_eV": {"HSE06": 1.11, "DD-r²SCAN": 1.17, "HISS": 1.26, "r²SCAN": 0.92}, "phonon_energy_meV": {"HSE06": 43, "DD-r²SCAN": 44, "HISS": 45, "r²SCAN": 41}, "Huang_Rhys_factor": {"HSE06": 23.0, "DD-r²SCAN": 24.0, "HISS": 25.0, "r²SCAN": 19.0}}], "electron_capture": {"reaction": "F_O–Si_Hf(0) + e⁻ → F_O–Si_Hf(-1)", "centre": "neutral", "energy_released_eV": {"HSE06": 0.96, "DD-r²SCAN": 1.16, "HISS": 1.02, "r²SCAN": 0.49}, "barrier_on_the_curves_eV": {"HSE06": 0.01, "DD-r²SCAN": 0.0, "HISS": 0.01, "r²SCAN": 0.07}, "Marcus's_barrier_eV": {"HSE06": 0.01, "DD-r²SCAN": 0.0, "HISS": 0.02, "r²SCAN": 0.08}, "absorbed_light_that_frees_the_carrier_eV": {"HSE06": 2.27, "DD-r²SCAN": 2.53, "HISS": 2.45, "r²SCAN": 1.69}, "doubts_on_the_cross_section": "A value over 2.7e-14 cm² passes what s-wave scattering allows at 300 K, so it only shows that the capture is very fast.", "direct_multiphonon_cross_section_at_300_K_cm²": {"HSE06": 3e-14, "DD-r²SCAN": 3.9e-14, "HISS": 2.2e-14, "r²SCAN": 4e-15}, "its_range_among_the_hybrids_in_decades": 0.2, "in_HSE06": {"coupling_eV_per_u½Å": 0.059, "coupling_taken_at": "F_O–Si_Hf(-1)", "Sommerfeld_factor_at_300_K": 1.0, "coefficient_at_300_K_cm³_per_s": 2.8e-07, "cross_section_cm²": {"150 K": 4.6e-14, "450 K": 2.2e-14}, "its_activation_energy_near_300_K_eV": -0.02}}, "hole_capture": {"reaction": "F_O–Si_Hf(-1) + h⁺ → F_O–Si_Hf(0)", "centre": "attractive", "energy_released_eV": {"HSE06": 4.76, "DD-r²SCAN": 5.42, "HISS": 5.55, "r²SCAN": 4.09}, "barrier_on_the_curves_eV": {"DD-r²SCAN": "over 2.5", "HISS": "over 2.5"}, "Marcus's_barrier_eV": {"HSE06": "over 2.5", "DD-r²SCAN": "over 2.5", "HISS": "over 2.5", "r²SCAN": 2.17}, "emitted_light_eV": {"HSE06": 3.45, "DD-r²SCAN": 4.05, "HISS": 4.13, "r²SCAN": 2.89}, "its_width_at_0_K_eV": {"HSE06": 0.63, "DD-r²SCAN": 0.64, "HISS": 0.66, "r²SCAN": 0.61}, "doubts_on_the_cross_section": "In HSE06 the capture releases over three times its relaxation energy, where one vibration gives far too little, and other routes usually take over. An attractive centre often captures much faster through its hydrogen-like states.", "direct_multiphonon_cross_section_at_300_K_cm²": {"HSE06": "under 1e-24", "DD-r²SCAN": "under 1e-24", "HISS": "under 1e-24", "r²SCAN": "under 1e-24"}, "in_HSE06": {"coupling_eV_per_u½Å": 0.012, "coupling_taken_at": "F_O–Si_Hf(0)", "Sommerfeld_factor_at_300_K": 15.0}}, "agreement_between_methods": {"the_level_lies": {"in the gap's upper half": "HSE06, DD-r²SCAN, HISS and r²SCAN"}, "the_lower_barrier_on_the_curves_is": {"the electron's": "HSE06, DD-r²SCAN, HISS and r²SCAN"}, "the_electron's_capture_is": {"not inverted": "HSE06, DD-r²SCAN, HISS and r²SCAN"}, "the_hole's_capture_is": {"inverted": "HSE06, DD-r²SCAN, HISS and r²SCAN"}, "range_of_λ_among_the_hybrids_as_percent_of_its_mean": 10}, "atoms_in_HSE06": {"orbital_that_takes_the_carrier": "By Löwdin's projections at x = 0.5 and one k-point, which can make like atoms differ, it has 64% on Si1 (mostly s), and 2% on the half of the atoms that is furthest from the defect.", "bonds_and_near_distances_that_change_most_Å_from_0_to_-1": ["O3–Si1 1.678 → 1.803", "O2–Si1 1.669 → 1.773", "O1–Si1 1.658 → 1.752", "Hf4–O2 2.179 → 2.100", "Hf5–O1 2.108 → 2.045", "Hf6–O2 2.114 → 2.056"], "columns": "atom | place at x = 0, in Å from the defect's middle | move to x = 1, in Å | moments at x = 0 and 1, in μB | Bader charges likewise", "nearest_atoms": ["Si1 | 0.61 0.88 0.84 | -0.10 -0.07 -0.10 | 0.57 0.00 | 2.52 1.84", "F1 | -0.61 -0.88 -0.84 | -0.06 -0.07 -0.08 | 0.04 0.00 | -0.82 -0.83", "O1 | 1.21 2.14 -0.05 | 0.04 0.04 -0.02 | 0.06 0.00 | -1.55 -1.51", "O2 | 1.81 -0.29 0.88 | 0.12 0.04 -0.01 | 0.06 0.00 | -1.53 -1.50", "O3 | 0.84 1.38 2.42 | 0.01 0.02 -0.01 | 0.04 0.00 | -1.53 -1.50", "Hf1 | -2.21 -1.92 0.25 | -0.01 0.00 0.00 | 0.01 0.00 | 2.79 2.79", "Hf2 | 0.50 -2.39 -2.03 | 0.01 0.00 -0.01 | 0.00 0.00 | 2.77 2.77", "Hf3 | -1.79 0.30 -2.44 | -0.01 0.00 0.00 | 0.01 0.00 | 2.78 2.78", "O4 | -2.90 -1.22 -1.66 | -0.05 0.02 0.00 | 0.00 0.00 | -1.37 -1.37", "O5 | -0.20 -0.88 -3.37 | 0.01 0.00 -0.02 | 0.00 0.00 | -1.41 -1.41", "O6 | -1.08 -3.45 -1.02 | 0.00 -0.02 0.00 | 0.00 0.00 | -1.41 -1.41", "O7 | -1.64 1.90 1.74 | -0.11 0.05 0.06 | 0.04 0.00 | -1.38 -1.37", "O8 | -1.20 1.80 -1.15 | -0.05 0.06 -0.06 | 0.03 0.00 | -1.37 -1.37", "O9 | -1.16 -1.00 1.87 | -0.09 -0.06 0.05 | 0.03 0.00 | -1.36 -1.36", "Hf4 | 2.57 0.22 2.86 | -0.04 0.02 -0.04 | 0.01 0.00 | 2.75 2.75", "Hf5 | 2.96 3.29 0.19 | -0.01 -0.01 0.00 | 0.01 0.00 | 2.77 2.76", "Hf6 | 2.93 -1.93 0.17 | 0.00 0.02 0.01 | 0.01 0.00 | 2.78 2.77"]}, "curves_in_HSE06": {"columns": "x | Q in u½Å | the cell's energy in eV above its own minimum, of F_O–Si_Hf(0) | of F_O–Si_Hf(-1). Brackets mark a point that the curve leaves out, as one charge's electrons are changing their state there or before it, and a dash one that wasn't obtained.", "points": ["-1.59 | -3.19 | 2.515 | –", "-1.14 | -2.29 | 1.383 | (2.843)", "-0.74 | -1.49 | 0.598 | (2.106)", "-0.36 | -0.73 | 0.143 | 1.423", "0.00 | 0.00 | 0.000 | 0.828", "0.25 | 0.50 | 0.067 | 0.484", "0.50 | 1.00 | 0.264 | 0.220", "0.75 | 1.51 | 0.587 | 0.056", "1.00 | 2.01 | 1.029 | 0.000", "1.40 | 2.81 | 1.957 | 0.142", "1.82 | 3.65 | 3.207 | 0.595", "2.26 | 4.54 | 4.772 | 1.389", "2.74 | 5.50 | 6.682 | 2.583"]}, "host_crystal": {"primitive_cell_Å": ["5.1136 0.0000 -0.0068", "0.0000 5.1816 0.0000", "-0.8647 0.0000 5.2237"], "supercell_matrix": [[-1, 2, -1], [1, 2, 1], [2, -1, -1]], "nearest_image_Å": 12.4, "means_over_directions_in_r²SCAN": {"optical_permittivity": 4.55, "static_permittivity": 17.6, "mean_longitudinal_optical_phonon_meV": 83}, "masses_of_one_band_and_valley_in_HSE06": {"electron": {"density_of_states": 1.6, "harmonic_mean": 1.3}, "hole": {"density_of_states": 3.1, "harmonic_mean": 2.7}}}, "run_times": ["HSE06 relaxation and search for lower electronic states in our DFT code, 3 runs (144 atoms): 30 to 40 s each on one H100.", "HSE06 in our DFT code: both charges' relaxations, the points of both curves, and the searches for lower electronic states (144 atoms): 242 s on one H100.", "HSE06 relaxation of the perfect supercell, and band edges in the primitive cell, in our DFT code (144 atoms): 19 s on one H200.", "HSE06 electron–phonon couplings with the band edges in our DFT code (144 atoms): 154 s on one H100.", "DD-r²SCAN in our DFT code: both charges' relaxations, the points of both curves, and the searches for lower electronic states (144 atoms): 317 s on one H100.", "DD-r²SCAN relaxation of the perfect supercell, and band edges in the primitive cell, in our DFT code (144 atoms): 26 s on one H200.", "HISS in our DFT code: both charges' relaxations, the points of both curves, and the searches for lower electronic states (144 atoms): 289 s on one H100.", "HISS relaxation of the perfect supercell, and band edges in the primitive cell, in our DFT code (144 atoms): 49 s on one H200.", "r²SCAN in our DFT code: both charges' relaxations, the points of both curves, and the searches for lower electronic states (144 atoms): 2,115 s on 32 vCPUs (Intel Xeon Platinum 8488C).", "r²SCAN relaxation of the perfect supercell, and band edges in the primitive cell, in our DFT code (144 atoms): 21 s on 32 vCPUs (AMD EPYC)."]}